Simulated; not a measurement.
{"formula": "Mg8Ni", "space_group": "I4/mmm", "property": "optical response and colour of a metal", "method": {"name": "r²SCAN", "program": "dft", "known_error": "In our tests on 21 metals, its reflectance near 633 nm missed the measured one by 4 percentage points in the median, but by 19 to 28 in copper, TiN and AuAl₂, and in an earlier test by 38 in VN."}, "notes": ["The spectrum is that of independent particles, without local fields or spin–orbit coupling. The free electrons' damping isn't calculated, but taken as 0.1 eV. The transitions between bands are smeared by 0.1 eV, and their lifetimes, which would smooth peaks and dips, are left out.", "A reflectance is a flat surface's at normal incidence, and the colour is that of its mirror reflection in daylight. They and ε are means over polarisations. The film is free-standing and has that mean ε, and the sunlight is AM1.5G. The sphere is far smaller than the wavelength, and a value for a range is a mean over photon energy.", "The lowest plasmon is taken as the first energy at which ε₁ rises through zero with an ε₂ under 2, or under 5 if that zero is sharp. The strongest peak of energy loss can lie far higher. Over 8 eV ε₁ often grazes zero, so the plasmon can be many eV wide, and another zero could have counted. Its energy hasn't been tested against measurement."], "structure": {"cell": {"a": 10.29, "c": 3.435}, "sites": [["Mg", "8h", 0.3521, 0.3521, 0], ["Mg", "8i", 0.3321, 0, 0], ["Ni", "2a", 0, 0, 0]], "relaxed_in": "r²SCAN", "starting_structure": "a calculated one from the Alexandria database"}, "values": {"unscreened_plasma_energy_of_free_electrons_eV": 5.66, "least_unscreened_plasma_energy_over_polarisations_eV": 5.52, "polarisation_of_plasmon_and_onset": "none, as they are those of the mean ε", "lowest_plasmon_eV": 11.38, "interband_onset_eV": null, "reflectance_percent": {"450 nm": 82, "550 nm": 82, "633 nm": 81, "650 nm": 81}, "permittivity_at_633_nm": {"ε1": -30, "ε2": 24}, "interband_ε2": {"0.5 eV": 74, "0.75 eV": 47, "1 eV": 53, "1.25 eV": 57, "1.5 eV": 48, "2 eV": 22, "3 eV": 5.8, "5 eV": 1.3}, "plasmonic_quality_−ε1/ε2_at_633_nm": 1.2, "colour_CIELAB": {"L*": 92, "a*": 0, "b*": -1, "C*": 1}, "sunlight_absorbed_by_an_opaque_piece_percent": 21, "daylight_through_a_10_nm_film_percent": 17, "width_of_hyperbolic_range_eV": 0.0, "absorption_of_a_small_sphere_in_water_um2_per_um3": {"400 to 700 nm": 7.5, "700 to 1350 nm": 2.4}, "mean_interband_ε2_from_800_to_2500_nm": 54}, "ground_state": {"method": "r²SCAN", "program": "dft", "energy_above_hull_meV_per_atom": 65, "magnetic_order": "none"}, "notes_on_the_results": {"notes": ["The free electrons' plasma energy is 5.66 eV (5.7 across c and 5.5 along c). With the transitions between bands, the lowest plasmon lies at 11.38 eV, where the mean ε₁ rises through zero and ε₂, with the free electrons' part, is 0.18.", "The mean ε₂ of the transitions between bands is already over 1 at 0.3 eV, the lowest energy that is looked at, so no onset is given. A clear window, in which it stays under 1 just above the plasmon, is looked for only where the plasmon lies under 5 eV.", "The absorption of a small sphere of it in water has no strong, clear peak between 0.5 and 5 eV, but rises to 321 μm² per μm³ by 5 eV. The sphere's plasmon needs ε₁ near −3.5 and a small ε₂."]}, "run_times": {"this_property": ["r²SCAN single point with independent-particle optics (9 atoms, 375 k-points, 108 bands, k·p interpolation between the k-points): 71 s on 4 vCPUs (AMD EPYC)."]}}